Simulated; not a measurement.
{"formula": "MnVSe4", "space_group": "P2/m", "property": "relaxed structure and formation energy", "method": {"name": "r²SCAN+rVV10", "program": "dft", "known_error": "On layered crystals in our tests, it missed measured formation enthalpies by 0.08 eV per atom and volumes by 1.9% on average. Its competing phases and elements may have used any of our builds. Put on one zero, their energies agreed within 0.13 meV per atom in nine of ten, but about one magnetic run in fifty ended in another state."}, "notes": ["A learned potential took the relaxation's first steps, and DFT finished it. No distortion of lower symmetry was looked for, except any that an order of spins or orbitals brings, so the crystal may be unstable against one.", "The hull is built from a list of measured and predicted phases of these elements, in the same method. Most of those were relaxed by a learned potential and then loosely by DFT, which in a few left the potential's cell as it was.", "In our tests the cohesive energies of 22 transition metals missed by 0.4 eV per atom on average, and a compound carries its elements' errors in proportion.", "The states at the Fermi level are averaged over about 0.1 eV.", "A label such as Se1 counts that element's sites, in the structure's order.", "The formation energy is relative to antiferromagnetic δ-Mn (lower in r²SCAN+rVV10 than its usual form), bcc V and trigonal Se.", "Our list of phases has no other structure of this formula, so none was compared.", "Without a U, r²SCAN+rVV10 can turn an insulating sulfide or selenide with moments into a metal, as r²SCAN did GaV₄S₈ in our tests, though most such metals had no gap in HSE06 either.", "r²SCAN+rVV10 can give a metal moments that are too large, or that the real one lacks, and can choose the wrong order."], "caution": "Some of these results are doubtful; see the notes after them.", "values": {"formation_energy_eV_per_atom": -0.763, "energy_above_hull_meV_per_atom": 8, "cohesive_energy_eV_per_atom": 3.96, "band_gap_eV": 0.0, "states_at_fermi_level_per_eV_per_atom": 0.36, "unenhanced_sommerfeld_coefficient_mJ_per_K2_per_mol_of_atoms": 0.85, "density_g_per_cm3": 5.62, "volume_Å3_per_atom": 20.76, "magnetic_order": "ferromagnetic", "kind_of_order_is_decided_in_this_method": false, "net_moment_μB_per_formula_unit": 4.16, "dimensions_of_bonding": 2, "is_polar": false, "nearest_neighbours_Å": {"Mn–Se": 2.47, "V–Se": 2.5}, "neighbours": {"Mn": "6 Se (4 at 2.47 and 2 at 2.50 Å) [MnSe₆ octahedron]", "V": "6 Se (4 at 2.50 and 2 at 2.51 Å) [VSe₆ octahedron]", "Se1": "2 V at 2.50 Å and 1 Mn at 2.50 Å", "Se2": "2 Mn at 2.47 Å and 1 V at 2.51 Å"}, "shortest_distances_of_other_pairs_Å": {"Mn–Mn": 3.46, "V–V": 3.46, "Mn–V": 3.54}, "lowest_mixture_of_other_formulas": [{"formula": "MnSe2", "space_group": "P-3m1", "share_of_atoms": 0.5, "formation_energy_eV_per_atom": -0.685, "structure_is_by_analogy": true}, {"formula": "V5Se8", "space_group": "C2/m", "share_of_atoms": 0.374, "formation_energy_eV_per_atom": -0.987, "structure_is_from": "the Materials Project"}, {"formula": "V2Se9", "space_group": "C2/c", "share_of_atoms": 0.126, "formation_energy_eV_per_atom": -0.471, "structure_is_from": "the Materials Project"}], "energy_above_that_mixture_meV_per_atom": 8}, "structure": {"cell": {"a": 6.163, "b": 3.464, "c": 5.835, "beta": 89.46}, "sites": [["Mn", "1a", 0, 0, 0], ["V", "1e", 0.5, 0.5, 0], ["Se", "2m", 0.3321, 0, 0.7495], ["Se", "2n", 0.1632, 0.5, 0.2455]], "relaxed_in": "r²SCAN+rVV10", "before_relaxation": {"source": "a calculated one from the Alexandria database", "space_group": "P2/m", "cell": {"a": 5.827, "b": 3.391, "c": 6.873, "beta": 90.42}, "sites": [["Mn", "1a", 0, 0, 0], ["V", "1e", 0.5, 0.5, 0], ["Se", "2m", 0.3276, 0, 0.774], ["Se", "2n", 0.1598, 0.5, 0.2222]]}}, "notes_on_the_results": {"notes": ["The crystal's relaxation moved far from the starting structure.", "Through its 6 Se, Mn shares edges with 2 Mn and 4 V. Through its 6 Se, V shares edges with 4 Mn and 2 V.", "The strongest bonds, judged by their lengths, form layers, and the shortest contact between those is Se–Se at 3.56 Å.", "The MnSe₂ in the mixture lies 50 meV per atom below a measured form, which is in space group Pa-3 (COD 1010097).", "The magnetic order is undecided, since the lowest states are too close to rank with confidence."]}, "run_times": {"relaxation_and_ground_state": ["The learned potential PET-OMat, first guess at the structure, which DFT may not use (6 atoms): 13 s on 4 vCPUs (AMD EPYC).", "r²SCAN+rVV10 single point (6 atoms, 72 k-points, spin-polarised): 10 s on 4 vCPUs (AMD EPYC).", "r²SCAN+rVV10 single point, 23 runs (spin-polarised, light settings): from 7 s (6 atoms, 320 k-points) to 39 s (24 atoms, 120 k-points) on 16 vCPUs (AMD EPYC), summing to 5.0 min.", "r²SCAN+rVV10 relaxation, 6 runs (spin-polarised): from 17 s (6 atoms, 288 k-points, 6 steps) to 43 s (12 atoms, 144 k-points, 8 steps) on 16 vCPUs (AMD EPYC), summing to 3.0 min.", "r²SCAN+rVV10 single point with band energies (6 atoms, 672 k-points, bands at 486 k-points, spin-polarised): 25 s on 16 vCPUs (AMD EPYC).", "Together these used 2.3 vCPU-hours."]}}